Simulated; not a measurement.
{"formula": "CaMgAmNbO6", "space_group": "Pc", "property": "effective masses", "method": {"name": "r²SCAN without spin–orbit coupling or phonons, as the bare bands' conductivity masses, averaged over each edge's carriers at 300 K", "program": "The DFT code and BoltzTraP2 26.3.1"}, "notes": ["A carrier's mass is the harmonic mean over directions.", "The distance to the next band is the least at one k-point, among the states within 0.1 eV of the edge.", "A density-of-states mass is that of one band with both spins which would hold as many carriers.", "The moments are held in their order, which a real crystal may have lost at 300 K. Another order, even of nearly the same energy, can halve or double a heavy mass.", "In reality an actinide's 5f bands are much changed by spin–orbit coupling and by correlation, which are left out, so the figures for any edge that is made of them are only a rough guide.", "Coordinates of k are in the reciprocal axes of the conventional cell.", "The remaining notes are on the crystal's structure and ground state.", "Nearly all the compounds of Am from which the hull is built are copies of like elements' compounds, so a missing competing phase is likelier than usual.", "A partly filled 5f shell has several states in r²SCAN, and a calculation can end in one that is up to 0.1 eV per atom above the lowest, with another gap and another ranking of the magnetic orders. In our tests against measurement, r²SCAN bound trivalent americium too weakly, by about 0.8 eV for each Am atom, and tetravalent by 0.4. So it can make americium divalent where it really isn't.", "The ground state's moments on americium are the spins alone, without the orbital moments that spin–orbit coupling brings. In trivalent americium, the usual kind, the orbital moment cancels the spin, so americium may really have no moment.", "r²SCAN puts the filled 5f levels of americium too high and the empty ones too low, so the real gap may be much wider than r²SCAN's, as it was by 1.5 to 2 eV in our tests of three dioxides.", "The ground state's two gaps alone don't show whether spin–orbit coupling has inverted the bands.", "With spin–orbit coupling a gap in r²SCAN is usually too narrow, unless the bands are inverted, so it needn't be nearer the real one than the gap without.", "r²SCAN can choose the wrong magnetic order, or give one to a crystal that really has none."], "caution": "Some of these results are doubtful; see the notes after them.", "values": {"electron_mass_mₑ": 6.2, "electron_masses_by_direction_mₑ": {"at 25° from the normal to the bc plane": 4.5, "along b": 4.7, "at 5° from [10−1]": 20}, "electron_density_of_states_mass_mₑ": 5.4, "effective_density_of_conduction_states_at_300_K_per_cm3": 3.1e+20, "conduction_bottom_at": "zone-boundary point k = (0, 0.5, 0)", "distance_to_the_next_conduction_band_of_its_spin_eV": 0.0, "distance_to_the_conduction_bottom_of_the_other_spin_eV": 1.58, "hole_mass_mₑ": 4.6, "hole_masses_by_direction_mₑ": {"at 20° from [101]": 3.4, "at 15° from [10−1]": 5.5, "along b": 5.8}, "hole_density_of_states_mass_mₑ": 2.6, "effective_density_of_valence_states_at_300_K_per_cm3": 1e+20, "valence_top_at": "Γ", "distance_to_the_next_valence_band_of_its_spin_eV": 0.11, "distance_to_the_valence_top_of_the_other_spin_eV": 2.17}, "structure": {"cell": {"a": 5.48, "b": 5.63, "c": 9.536, "beta": 124.89}, "sites": [["Ca", "2a", 0, 0.199, 0], ["Mg", "2a", 0.2414, 0.2487, 0.7504], ["Am", "2a", 0.483, 0.2973, 0.4972], ["Nb", "2a", 0.7406, 0.2481, 0.2488], ["O", "2a", 0.0864, 0.0572, 0.2969], ["O", "2a", 0.4021, 0.4371, 0.2104], ["O", "2a", 0.5088, 0.0524, 0.7026], ["O", "2a", 0.5841, 0.2773, 0.0055], ["O", "2a", 0.8943, 0.2158, 0.4961], ["O", "2a", 0.9804, 0.4591, 0.7986]], "relaxed_in": "r²SCAN", "starting_structure": "a guess, made by putting other elements into another crystal's structure, with its cell estimated from like compounds, by learned potentials and a fit to DFT's volumes"}, "ground_state": {"method": "r²SCAN", "program": "dft", "energy_above_hull_meV_per_atom": 16, "magnetic_order": "ferromagnetic"}, "notes_on_the_results": {"notes": ["The gap of these bands, 0.47 eV, is well under HSE06's, 3.06, so their edges may be other states than the real ones, or have other shapes."], "on_the_method": {"known_error": "We have no test on magnets or on bands as narrow as its electrons' and holes', whose masses depend strongly on the functional, and whose real carriers often hop as small polarons."}}, "run_times": {"this_property": ["r²SCAN single point with band energies, 5 runs (20 atoms, 192 k-points, spin-polarised): from 3.0 min (bands at 67 k-points) to 5.5 min (bands at 301 k-points) on 16 vCPUs (Intel Xeon), summing to 19 min.", "BoltzTraP2, band interpolation and Boltzmann transport (20 atoms, 8 bands, 424 irreducible k-points): 6 s on 4 vCPUs (Intel Xeon).", "Together these used 5.2 vCPU-hours."]}}